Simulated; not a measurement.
{"formula": "FrCaBO3", "space_group": "P2_13", "property": "lattice thermal conductivity", "of": {"temperature_K": 600}, "method": {"name": "the phonons' Boltzmann equation with three-phonon, four-phonon and isotope scattering, and wave-like tunnelling between branches, on forces from r²SCAN", "program": "The DFT code, phono3py 4.13 and FourPhonon 1.3, with our own scripts for the force constants", "known_error": "In our tests near 300 K, some in PBEsol, crystals that were too anharmonic for this method or had imaginary modes came out at 0.3 to 4 times the measured value."}, "notes": ["The crystal is taken as perfectly ordered, and any mixing of its elements on one kind of site, as in a solid solution, would usually lower the conductivity, and greatly if their masses differ widely.", "Fr is taken as one isotope, and the defects that radioactive decay leaves in a real crystal, which lower its conductivity, are left out.", "Wavevectors q are in the reciprocal axes of the conventional cell.", "The vibrations are calculated without spin–orbit coupling, which can shift them with such heavy atoms.", "The remaining notes are on the crystal's structure and ground state.", "Nearly all the compounds of Fr from which the hull is built are copies of like elements' compounds, so a missing competing phase is likelier than usual.", "The gap in r²SCAN is typically 20 to 30% too narrow, by our tests."], "caution": "Some of these results are doubtful; see the notes after them.", "structure": {"cell": {"a": 7.628}, "sites": [["Fr", "4a", 0.1086, 0.1086, 0.1086], ["Ca", "4a", 0.3916, 0.3916, 0.3916], ["B", "4a", 0.8508, 0.8508, 0.8508], ["O", "12b", 0.0141, 0.342, 0.7704]], "relaxed_in": "r²SCAN", "starting_structure": "a guess, made by putting other elements into another crystal's structure, with its cell estimated from like compounds, by learned potentials and a fit to DFT's volumes"}, "values": {"conductivity_W_per_m_K": null}, "ground_state": {"method": "r²SCAN", "program": "dft", "energy_above_hull_meV_per_atom": 0, "magnetic_order": "none"}, "notes_on_the_results": {"notes": ["The conductivity isn't settled, since the calculation gives its phonons a mean width of 12.5% of their frequencies, which is too wide for the method, whose limit is 8%. That width may be the method's error, since the crystal has stiff bonds, with phonons up to 1287 cm⁻¹, and where such bonds swing, as in a molecular ion, this method can overstate four-phonon scattering. Without four-phonon scattering, whose calculated rates are unsure once they are so high, the mean width would be 4.7%. The fitted force constants give no imaginary phonon.", "The solution itself came to 0.77 W/(m K), as a mean over directions. That and the figures below may be far off, and count as no values. In our tests, crystals that were too anharmonic mostly came out at 0.4 to 0.9 times their measured conductivities, but CuI at 4 times. The force constants were fitted to the forces in 58 randomly displaced supercells, with Born charges found by perturbation theory with r²SCAN.", "The heat capacity is 1.98 MJ/(m³ K). In displacements as large as classical thermal motion's, the cubic forces are 21% of the harmonic ones. The strongest bonds set that figure, which says little of a loosely held atom. Over all the modes, most of which carry little heat, the phonons' widths are on average 12.5% of their frequencies, and would be 4.7% without four-phonon scattering. Four-phonon collisions make 34% of the scattering of those that carry the heat.", "Half of the heat is carried by phonons below 30 cm⁻¹, and nine tenths below 257, in a spectrum that reaches 1287 and whose widest gap runs from 888 to 1221. Half is carried by free paths of over 8.0 nm, in modes that hold 0.71% of the heat capacity. Half is carried by phonons that are faster than 1.6 km/s, and half by those that live longer than 5.7 ps. These medians follow whichever modes still carry the heat, so more scattering can raise them.", "By frequency, in steps of 50 cm⁻¹ from zero, the shares of the heat are 68, 4, 2, 4, 11, 5 and 4%, with 2% above 350. By branch, counted from the lowest at each wavevector, the first 6 carry 27, 21, 19, 1, 0 and 0%, and the other 66 together 32%.", "These are the 8 modes with the largest shares of the heat on this mesh of 343 wavevectors, each with its number of equivalent wavevectors, its frequency, speed and lifetime, and their joint share: branch 3 at q = (1/7, 0, 0), ×6, 22 cm⁻¹, 3.2 km/s, 14 ps, 11.1%; branch 1 at q = (1/7, 0, 0), ×6, 12 cm⁻¹, 1.9 km/s, 20 ps, 5.6%; branch 3 at q = (1/7, 1/7, 0), ×12, 31 cm⁻¹, 2.7 km/s, 5.7 ps, 5.6%; branch 2 at q = (1/7, 0, 0), ×6, 13 cm⁻¹, 1.9 km/s, 19 ps, 5.3%; branch 1 at q = (1/7, 1/7, 0), ×12, 14 cm⁻¹, 1.6 km/s, 16 ps, 5.2%; branch 2 at q = (1/7, 1/7, 0), ×12, 17 cm⁻¹, 1.8 km/s, 11 ps, 4.6%; branch 1 at q = (2/7, 1/7, 1/7), ×24, 25 cm⁻¹, 1.4 km/s, 6.0 ps, 2.2%; branch 2 at q = (2/7, 1/7, 1/7), ×24, 27 cm⁻¹, 1.4 km/s, 5.4 ps, 2.1%. The modes nearest Γ also stand for the longer waves that the mesh misses, so their shares, and those of the lowest frequencies, depend on the mesh. The four-phonon rates are sampled at random, so the lifetime and share of a mode that is scattered mostly that way can be far off.", "It would be 35% higher without four-phonon scattering, the same with one isotope of each element, and the same by relaxation times, which treat every collision as resisting the flow. Tunnelling between modes gives 49% of it, or 0.38 W/(m K), which is left out of the shares of the heat above. Our own correction for the longest sound waves, which phono3py's mesh samples poorly, gives 8% of the conductivity. In grains of 100 nm, whose walls scatter every phonon, it is 0.72 W/(m K), or 94% as much. That includes 0.38 W/(m K) of tunnelling, which was calculated again with the walls' scattering added to the modes' widths. Of the heat in those grains, tunnelling aside, half is carried below 31 cm⁻¹ and nine tenths below 262, and the lowest three branches carry 62%. Tunnelling isn't calculated again for the mean values without four-phonon scattering and with one isotope of each element, but is held at 0.38 W/(m K).", "By the fitted force constants, the lowest optical mode at Γ is 42 cm⁻¹, with 98% of its kinetic energy on Fr; and the lowest mode of the waves that double the cell, at X, is 35 cm⁻¹, moving the atoms mostly across the wavevector, with 90% of its kinetic energy on Fr. Under 40 cm⁻¹ the fit can be off by tens of cm⁻¹, and can hide a weak instability. A mode can be low because its atoms are heavy, so these shares needn't show which atom is held most loosely.", "At 600 K its phonons are strongly damped. Heat then also shifts their frequencies, which is left out, and can change the value by a third or more. The widths and the four-phonon share may be too high, and the conductivity too low, since the crystal has stiff bonds, with phonons up to 1287 cm⁻¹, and where such bonds swing, as in a molecular ion, this method can overstate four-phonon scattering.", "A separate calculation of its harmonic spectrum, by frozen waves, found no imaginary mode at its own wavevectors."]}, "run_times": {"this_property": ["Drawing of randomly displaced supercells: 2 s on 4 vCPUs (Intel Xeon).", "r²SCAN single point, 62 runs: from 26 s (72 atoms, 4 k-points) to 1.8 min (120 atoms, 4 k-points) on 16 vCPUs (Intel Xeon), summing to 59 min.", "r²SCAN DFPT permittivity and Born charges with their ground state (24 atoms, 3×3×3 k-mesh): 67 s on 16 vCPUs (Intel Xeon).", "phono3py and FourPhonon, phonon Boltzmann transport with three-phonon scattering and randomly sampled four-phonon processes, after a fit of force constants to given forces (24 atoms, 343 three-phonon q-points): 1.9 min on 16 vCPUs (AMD EPYC).", "Together these used 16 vCPU-hours."]}}